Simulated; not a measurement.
{"formula": "Mg3CdTe4", "space_group": "P-43m", "property": "a dopant's or impurity's charge states, levels and formation energy", "of": {"defect": "interstitial Pt"}, "series": ["Guests between the atoms in Mg3CdTe4 (P-43m)", "Pt between the atoms in different crystals"], "results": {"r²SCAN+rVV10": {"method": {"name": "r²SCAN+rVV10 supercell at one k-point, searched from several starting structures in PBEsol, corrected for its size, and set against HSE06's band edges, with the energies of the states that are stable or nearly so from a larger supercell of 96 atoms", "program": "VASP 6.6.1 for the supercells and the alignment of the band edges, and our DFT code for the host's permittivities, gap in HSE06 and competing phases, with our own scripts for the search, the relaxations and the size correction", "known_error": "As it's run here, against 10 measured levels of interstitials (all in Si or Ge), this method was 0.08 eV off on average, or 7% of the gap (18% at worst), where guessing mid-gap is 27% off. Any that it didn't find in the gap (2) count as at its edge. That passed our mark. As it's run here, against 33 measured levels of 4d and 5d metals on a site (21 in Si or Ge), this method was 0.18 eV off on average, or 14% of the gap (35% at worst), and mostly too high, where guessing mid-gap is 26% off. Any that it didn't find in the gap (5) count as at its edge. That passed our mark. The tests of the method as it's run here weren't blind: the calculation, and our rules for which values count, were refined after results on those cases had been seen, though nothing was fitted to them. Formation energies were checked only for 8 interstitial 3d metals in Si, and were 0.43 eV (16%) from measured ones on average, and mostly too low.", "formation_energies": "They are VASP's, all raised by 0.04 eV, which is our DFT code's difference from it on single points at a charge of 0, each with its own elements. That is because VASP's PAW files here are lighter."}, "values": {"host_band_gap_in_HSE06_eV": 2.75, "stable_charges": [2, 1, 0, -1, -2], "transition_levels": [{"charges": "+2/+1", "above_valence_band_eV": 0.07, "below_conduction_band_eV": 2.69}, {"charges": "+1/0", "above_valence_band_eV": 0.72, "below_conduction_band_eV": 2.03}, {"charges": "0/-1", "above_valence_band_eV": 2.65, "below_conduction_band_eV": 0.1}, {"charges": "-1/-2", "above_valence_band_eV": 2.67, "below_conduction_band_eV": 0.09}], "formation_energy_with_fermi_level_at_valence_band_top_eV": {"+3": 1.06, "+2": 0.53, "+1": 0.59, "0": 1.31, "-1": 3.96, "-2": 6.63}, "formation_energy_with_fermi_level_in_mid_gap_eV": 1.31, "growth_for_these_energies": {"chemical_potentials_from_elements_at_0_K_eV": {"Pt": 0.0}}, "unpaired_electrons": {"+2": null, "+1": 1, "0": 0, "-1": 1, "-2": 0}, "capture_of_a_carrier": {"charge_before": 1, "captures": "electron", "zero_phonon_line_eV": 2.03, "relaxation_energy_eV": 0.36, "mean_phonon_energy_meV": 21, "huang_rhys_factor": 17.4, "classical_barrier_to_nonradiative_capture_eV": 1.92, "emission_peak_if_radiative_eV": 1.67, "emission_width_at_300_K_eV": 0.33}}, "bader_charges": {"method": "Bader's partition of r²SCAN+rVV10's density in our DFT code, on VASP's structures and spins, in units of e. They are usually much smaller than formal charges.", "by_the_cell's_charge": {"+2": {"guest": -0.81, "nearest_neighbours": [{"element": "Mg", "count": 2, "mean_charge": 1.62, "in_the_perfect_crystal": 1.6}, {"element": "Te", "count": 3, "mean_charge": -0.81, "in_the_perfect_crystal": -1.36}]}, "+1": {"guest": -0.83, "nearest_neighbours": [{"element": "Mg", "count": 2, "mean_charge": 1.61, "in_the_perfect_crystal": 1.6}, {"element": "Te", "count": 3, "mean_charge": -0.97, "in_the_perfect_crystal": -1.36}]}, "0": {"guest": -1.03, "nearest_neighbours": [{"element": "Mg", "count": 3, "mean_charge": 1.62, "in_the_perfect_crystal": 1.6}, {"element": "Te", "count": 3, "mean_charge": -1.1, "in_the_perfect_crystal": -1.36}]}, "−1": {"guest": -1.35, "nearest_neighbours": [{"element": "Mg", "count": 3, "mean_charge": 1.61, "in_the_perfect_crystal": 1.6}, {"element": "Cd", "count": 1, "mean_charge": 0.62, "in_the_perfect_crystal": 0.62}, {"element": "Te", "count": 3, "mean_charge": -1.18, "in_the_perfect_crystal": -1.36}]}, "−2": {"guest": -1.98, "nearest_neighbours": [{"element": "Mg", "count": 6, "mean_charge": 1.62, "in_the_perfect_crystal": 1.6}, {"element": "Te", "count": 4, "mean_charge": -1.25, "in_the_perfect_crystal": -1.36}]}}}, "second_code": {"method": "Our DFT code repeated the stable states in r²SCAN+rVV10 as single points on VASP's structures and spins, with its own PAW files and its own energies of the elements. It then searched each for a lower electronic state, with the spin free and the atoms held. The structures, the band edges, any change in a larger supercell and any hydrogen-like estimate are taken from the first calculation, so those aren't checked.", "levels_above_valence_band": {"(+2/+1)": {"VASP_eV": 0.07, "dft_eV": 0.08, "difference_as_percent_of_the_gap": 0.5}, "(+1/0)": {"VASP_eV": 0.72, "dft_eV": 0.73, "difference_as_percent_of_the_gap": 0.3}, "(0/−1)": {"VASP_eV": 2.65, "dft_eV": 2.65, "difference_as_percent_of_the_gap": 0.1}, "(−1/−2)": {"VASP_eV": 2.67, "dft_eV": 2.68, "difference_as_percent_of_the_gap": 0.4}}, "formation_energy_from_the_elements_in_mid_gap": {"VASP_eV": 1.28, "dft_eV": 1.31, "difference_as_percent": 2.8}, "search_by_charge": {"+2": "It found no state more than 0.05 eV lower.", "+1": "It found no state more than 0.05 eV lower.", "0": "It found no state more than 0.05 eV lower.", "−1": "It found no state more than 0.05 eV lower.", "−2": "It found no state more than 0.05 eV lower."}}, "g0w0": {"method": "Our DFT code ran G₀W₀ from r²SCAN, without spin–orbit coupling, on the host's own cell, with a k-mesh of 3×3×3, and on the defect's closed shells, with the supercell's 48 sites and one k-point. A closed shell's quasiparticle gives the level with the atoms held, and our own code corrects that for the cell's size, taking its charge as a point. VASP's energy of the relaxation that follows is added where an electron leaves, and subtracted where one arrives. A level that takes several electrons at once is the mean of its steps. These levels weren't converged in the cell's size or checked against measurements, and a d or f level can depend strongly on the functional from which G₀W₀ starts.", "host's_gap_eV": 3.29, "levels": {"(+2/+1)": {"r²SCAN+rVV10's_level_as_percent_of_HSE06's_gap": 2, "G₀W₀'s_level_above_its_valence_band_eV": 0.31, "as_percent_of_its_gap": 9, "steps": [{"from_charge": 2, "to_charge": 1, "G₀W₀'s_level_with_the_atoms_held_eV": 0.88, "r²SCAN+rVV10's_relaxation_energy_eV": 0.55, "change_in_a_larger_supercell_eV": -0.03}]}, "(+1/0)": {"r²SCAN+rVV10's_level_as_percent_of_HSE06's_gap": 26, "G₀W₀'s_level_above_its_valence_band_eV": 0.95, "as_percent_of_its_gap": 29, "steps": [{"from_charge": 0, "to_charge": 1, "G₀W₀'s_level_with_the_atoms_held_eV": 0.67, "r²SCAN+rVV10's_relaxation_energy_eV": 0.29, "change_in_a_larger_supercell_eV": -0.01}]}, "(0/−1)": {"r²SCAN+rVV10's_level_as_percent_of_HSE06's_gap": 96, "G₀W₀'s_level_above_its_valence_band_eV": 3.12, "as_percent_of_its_gap": 95, "steps": [{"from_charge": 0, "to_charge": -1, "G₀W₀'s_level_with_the_atoms_held_eV": 3.67, "r²SCAN+rVV10's_relaxation_energy_eV": 0.56, "doubt": "Relaxed from its copy nearest the initial structure, the final state lies 0.06 eV higher in this supercell, so the relaxation energy is unsure by at least that difference."}]}, "(−1/−2)": {"r²SCAN+rVV10's_level_as_percent_of_HSE06's_gap": 97, "G₀W₀'s_level_above_its_valence_band_eV": 3.02, "as_percent_of_its_gap": 92, "steps": [{"from_charge": -2, "to_charge": -1, "G₀W₀'s_level_with_the_atoms_held_eV": 2.42, "r²SCAN+rVV10's_relaxation_energy_eV": 0.67, "doubt": "Relaxed from its copy nearest the initial structure, the final state lies 0.05 eV higher in this supercell, so the relaxation energy is unsure by at least that difference.", "change_in_a_larger_supercell_eV": -0.07}]}}}}, "HSE06": {"method": {"name": "HSE06 supercell at one k-point, with the atoms relaxed from where r²SCAN+rVV10 left them after a search in PBEsol, and corrected for its size, with r²SCAN+rVV10's changes of energy in a larger supercell of 96 atoms", "program": "Our DFT code, after the semilocal runs in VASP 6.6.1, with our own scripts for the search, the relaxations and the size correction", "known_error": "As it's run here, against 9 measured levels of interstitials (all in Si or Ge), this method was 0.13 eV off on average, or 12% of the gap (28% at worst), where guessing mid-gap is 26% off. Any that it didn't find in the gap (2) count as at its edge. That missed our pass mark, since it lacked over a fifth of the levels. It gave no value for 1 more. As it's run here, against 33 measured levels of 4d and 5d metals on a site (21 in Si or Ge), this method was 0.12 eV off on average, or 10% of the gap (32% at worst), and mostly too high, where guessing mid-gap is 26% off. Any that it didn't find in the gap (6) count as at its edge. That passed our mark. The tests of the method as it's run here weren't blind: the calculation, and our rules for which values count, were refined after results on those cases had been seen, though nothing was fitted to them."}, "values": {"host_band_gap_eV": 2.75, "stable_charges": [2, 1, 0], "transition_levels": [{"charges": "+2/+1", "above_valence_band_eV": 0.05, "below_conduction_band_eV": 2.7}, {"charges": "+1/0", "above_valence_band_eV": 0.64, "below_conduction_band_eV": 2.11}], "capture_of_a_carrier": {"charge_before": 1, "captures": "electron", "zero_phonon_line_eV": 2.11, "relaxation_energy_eV": 0.4, "mean_phonon_energy_meV": 21, "huang_rhys_factor": 19.1, "classical_barrier_to_nonradiative_capture_eV": 1.82, "emission_peak_if_radiative_eV": 1.71, "emission_width_at_300_K_eV": 0.35}}}, "DD-RSH-CAM": {"method": {"name": "DD-RSH-CAM supercell at one k-point, with the atoms relaxed from where r²SCAN+rVV10 left them after a search in PBEsol, and corrected for its size, with r²SCAN+rVV10's changes of energy in a larger supercell of 96 atoms", "program": "Our DFT code, after the semilocal runs in VASP 6.6.1, with our own scripts for the search, the relaxations and the size correction", "known_error": "As it's run here, against 9 measured levels of interstitials (all in Si or Ge), this method was 0.23 eV off on average, or 20% of the gap (54% at worst), and mostly too high, where guessing mid-gap is 26% off. Any that it didn't find in the gap (2) count as at its edge. That missed our pass mark, since it lacked over a fifth of the levels. It gave no value for 1 more. As it's run here, against 31 measured levels of 4d and 5d metals on a site (21 in Si or Ge), this method was 0.17 eV off on average, or 13% of the gap (32% at worst), and mostly too high, where guessing mid-gap is 25% off. Any that it didn't find in the gap (6) count as at its edge. That passed our mark. It gave no value for 2 more. The tests of the method as it's run here weren't blind: the calculation, and our rules for which values count, were refined after results on those cases had been seen, though nothing was fitted to them."}, "values": {"host_band_gap_eV": 3.35, "stable_charges": [2, 1, 0, -1, -2], "transition_levels": [{"charges": "+2/+1", "above_valence_band_eV": 0.2, "below_conduction_band_eV": 3.15}, {"charges": "+1/0", "above_valence_band_eV": 0.9, "below_conduction_band_eV": 2.46}, {"charges": "0/-1", "above_valence_band_eV": 3.24, "below_conduction_band_eV": 0.11}, {"charges": "-1/-2", "above_valence_band_eV": 3.34, "below_conduction_band_eV": 0.02}]}}}, "formation_energy_from_the_elements_in_mid_gap": {"about": "The guest comes from its element at 0 K, and any atom that it replaces returns to its own, so no compound limits their chemical potentials. The Fermi level is in the middle of HSE06's gap, and each method has its own lowest charge there. The elements have r²SCAN's structures and magnetic orders in each method, but for weak moments and moves worth under 0.05 eV, and any change that r²SCAN found in a larger supercell is added in each. Unless it's noted otherwise, the r²SCAN and rev-vdW-DF2 values are VASP's, shifted by our DFT code's difference from it on single points in r²SCAN. The HSE06 value comes from the same code and supercells as its levels, with no dispersion forces. The rev-vdW-DF2 value comes from single points in VASP on r²SCAN's structures and spins, at each charge within 0.5 eV of the lowest in r²SCAN. HSE06's and rev-vdW-DF2's formation energies haven't been checked against measurements. HSE06's value rests on elemental Pt, and a hybrid is poorly suited to a metal with partly filled d bands.", "r²SCAN+rVV10": {"program": "VASP, shifted towards our DFT code", "charge": 0, "energy_eV": 1.31}, "HSE06": {"program": "our DFT code", "charge": 0, "energy_eV": 0.87, "by_charge_with_fermi_level_at_valence_band_top_eV": {"+2": 0.18, "+1": 0.23, "0": 0.87}}, "rev-vdW-DF2": {"program": "VASP, shifted towards our DFT code", "charge": 0, "energy_eV": 1.29}, "agreement": {"on_the_sign": "they agree", "spread_eV": 0.44, "spread_as_percent_of_the_mean_size": 38}}, "explaining_quantities": {"about": "These are for the first supercell, and the charges that came out stable, except those whose energy is only an estimate. Each functional relaxes from the last one's structure, and stops once it's predicted to gain under 8 meV more (16 in r²SCAN, after its first step), so distances may be a few hundredths of an Å off its own minimum, or still the last one's. One k-point can split bonds that should be equal, by as much as 6% for a soft centre in a narrow gap, and so a splitting of that size doesn't show a real distortion. A guest's move off its site may be false too. Orbitals are Kohn–Sham ones at the supercell's one k-point, which misses the band edges, and count from that functional's own valence-band top with no correction for the cell's charge, so they aren't transition levels. The nearest atoms needn't all be bonded.", "host_band_edges_on_r²SCAN+rVV10's_structure_with_the_mean_potentials_aligned": {"r²SCAN+rVV10": {"valence_band_top_eV": 0.0, "conduction_band_bottom_eV": 2.4}, "HSE06": {"valence_band_top_eV": -0.29, "conduction_band_bottom_eV": 2.46}}, "host_static_permittivity_in_r²SCAN_principal_values": [7.9, 7.9, 7.9], "r²SCAN+rVV10": {"moments_and_shares": "within VASP's atomic spheres", "by_charge": {"+2": {"is_settled": false, "nearest_atoms_Å": {"Te": [2.51, 2.66, 2.66], "Mg": [2.69, 2.7]}, "largest_move_of_a_host_atom_Å": 0.52, "the_cell's_moment_μB": 0, "highest_filled_orbital": {"eV": -0.18, "percent_on_the_guest": 28}, "lowest_empty_orbital": {"eV": 0.61, "percent_on_the_guest": 40}}, "+1": {"nearest_atoms_Å": {"Te": [2.55, 2.76, 2.76], "Mg": [2.68, 2.68]}, "largest_move_of_a_host_atom_Å": 0.32, "the_cell's_moment_μB": 1, "moment_on_the_guest_μB": 0.35, "highest_filled_orbital": {"eV": 0.11, "percent_on_the_guest": 37}, "lowest_empty_orbital": {"eV": 0.7, "percent_on_the_guest": 50}}, "0": {"nearest_atoms_Å": {"Mg": [2.71, 2.72, 2.72], "Te": [2.72, 2.73, 2.73]}, "largest_move_of_a_host_atom_Å": 0.17, "the_cell's_moment_μB": 0, "highest_filled_orbital": {"eV": 0.6, "percent_on_the_guest": 56}, "lowest_empty_orbital": {"eV": 2.66, "percent_on_the_guest": 26}}, "-1": {"nearest_atoms_Å": {"Mg": [2.59, 2.63, 2.64], "Cd": [2.71], "Te": [2.79, 2.87, 2.88]}, "largest_move_of_a_host_atom_Å": 1.36, "the_cell's_moment_μB": 1, "moment_on_the_guest_μB": 0.18, "highest_filled_orbital": {"eV": 1.76, "percent_on_the_guest": 39}, "lowest_empty_orbital": {"eV": 2.22, "percent_on_the_guest": 38}}, "-2": {"nearest_atoms_Å": {"Mg": [2.74, 2.75, 2.77, 2.8, 2.83, 2.84], "Te": [3.08, 3.21, 3.25, 3.3]}, "largest_move_of_a_host_atom_Å": 0.54, "the_cell's_moment_μB": 0, "highest_filled_orbital": {"eV": 1.47, "percent_on_the_guest": 30}, "lowest_empty_orbital": {"eV": 3.13, "percent_on_the_guest": 12}}}}, "HSE06": {"moments_and_shares": "Hirshfeld's and Voronoi's, in our DFT code", "by_charge": {"+2": {"nearest_atoms_Å": {"Te": [2.47, 2.61, 2.61], "Mg": [2.7, 2.71]}, "largest_move_of_a_host_atom_Å": 0.49, "the_cell's_moment_μB": 0, "highest_filled_orbital": {"eV": -0.24, "percent_on_the_guest": 11}, "lowest_empty_orbital": {"eV": 1.15, "percent_on_the_guest": 24}}, "+1": {"nearest_atoms_Å": {"Te": [2.52, 2.75, 2.75], "Mg": [2.69, 2.69]}, "largest_move_of_a_host_atom_Å": 0.3, "the_cell's_moment_μB": 1, "moment_on_the_guest_μB": 0.36, "highest_filled_orbital": {"eV": 0.09, "percent_on_the_guest": 20}, "lowest_empty_orbital": {"eV": 1.2, "percent_on_the_guest": 33}}, "0": {"no_atom_moved_in_this_functional": true, "nearest_atoms_Å": {"Mg": [2.71, 2.72, 2.72], "Te": [2.72, 2.73, 2.73]}, "largest_move_of_a_host_atom_Å": 0.17, "the_cell's_moment_μB": 0, "highest_filled_orbital": {"eV": 0.5, "percent_on_the_guest": 31}, "lowest_empty_orbital": {"eV": 3.17, "percent_on_the_guest": 15}}}}, "DD-RSH-CAM": {"moments_and_shares": "Hirshfeld's and Voronoi's, in our DFT code", "by_charge": {"+2": {"nearest_atoms_Å": {"Te": [2.47, 2.59, 2.59], "Mg": [2.71, 2.72]}, "largest_move_of_a_host_atom_Å": 0.48, "the_cell's_moment_μB": 0, "highest_filled_orbital": {"eV": -0.28, "percent_on_the_guest": 7}, "lowest_empty_orbital": {"eV": 1.66, "percent_on_the_guest": 23}}, "+1": {"nearest_atoms_Å": {"Te": [2.52, 2.74, 2.74], "Mg": [2.69, 2.7]}, "largest_move_of_a_host_atom_Å": 0.29, "the_cell's_moment_μB": 1, "moment_on_the_guest_μB": 0.41, "highest_filled_orbital": {"eV": -0.02, "percent_on_the_guest": 15}, "lowest_empty_orbital": {"eV": 1.83, "percent_on_the_guest": 35}}, "0": {"nearest_atoms_Å": {"Te": [2.7, 2.71, 2.72], "Mg": [2.71, 2.72, 2.72]}, "largest_move_of_a_host_atom_Å": 0.15, "the_cell's_moment_μB": 0, "highest_filled_orbital": {"eV": 0.43, "percent_on_the_guest": 27}, "lowest_empty_orbital": {"eV": 3.85, "percent_on_the_guest": 14}}, "-1": {"nearest_atoms_Å": {"Mg": [2.6, 2.63, 2.64], "Cd": [2.72], "Te": [2.77, 2.85, 2.87]}, "largest_move_of_a_host_atom_Å": 1.36, "the_cell's_moment_μB": 1, "moment_on_the_guest_μB": 0.24, "highest_filled_orbital": {"eV": 2.07, "percent_on_the_guest": 22}, "lowest_empty_orbital": {"eV": 3.32, "percent_on_the_guest": 21}}, "-2": {"no_atom_moved_in_this_functional": true, "nearest_atoms_Å": {"Mg": [2.74, 2.75, 2.77, 2.81, 2.83, 2.84], "Te": [3.08, 3.21, 3.25, 3.29]}, "largest_move_of_a_host_atom_Å": 0.54, "the_cell's_moment_μB": 0, "highest_filled_orbital": {"eV": 1.87, "percent_on_the_guest": 22}, "lowest_empty_orbital": {"eV": 4.14, "percent_on_the_guest": 9}}}}}, "structure": {"host": {"relaxed_in": "r²SCAN+rVV10", "relaxed_by": "our DFT code", "cell": {"a": 6.458}, "sites": [["Mg", "3c", 0, 0.5, 0.5], ["Cd", "1a", 0, 0, 0], ["Te", "4e", 0.2529, 0.2529, 0.2529]], "starting_structure": "an ordered model of a disordered alloy, made by putting other elements into a structure from the Materials Project or the Crystallography Open Database and relaxing it with the learned potential PET-OMat"}, "defect_in_r²SCAN+rVV10": {"supercell_vectors_Å": [[6.458, -6.458, 6.458], [6.458, -6.458, -6.458], [6.458, 12.917, 0.0]], "the_16_nearest_atoms_from_the_guest_by_charge_Å": {"+2, not settled": [["Te", -2.06, -1.02, -1.02], ["Te", 1.61, -0.69, 1.99], ["Te", 1.63, 1.99, -0.68], ["Mg", 0.09, 0.52, -2.63], ["Mg", 0.06, -2.64, 0.55], ["Mg", -3.39, 0.74, 0.71], ["Te", -1.67, 2.28, 2.23], ["Mg", 3.72, 0.67, 0.7], ["Mg", -0.02, 0.72, 3.82], ["Mg", 0.0, 3.86, 0.69], ["Te", 1.62, -4.27, -0.98], ["Te", 1.63, -1.0, -4.28], ["Cd", 3.2, -2.57, -2.56], ["Te", -1.52, -4.21, 2.18], ["Te", -1.49, 2.15, -4.28], ["Te", 4.99, -1.05, -1.0]], "+1": [["Te", -2.16, -0.96, -0.97], ["Mg", -0.17, 0.61, -2.6], ["Mg", -0.18, -2.6, 0.61], ["Te", 1.36, -0.84, 2.26], ["Te", 1.36, 2.26, -0.84], ["Mg", 3.1, 0.66, 0.66], ["Te", -1.89, 2.29, 2.26], ["Mg", -3.6, 0.75, 0.72], ["Mg", -0.3, 0.71, 3.91], ["Mg", -0.3, 3.93, 0.69], ["Te", 1.35, -0.98, -4.24], ["Te", 1.34, -4.26, -0.96], ["Cd", 2.94, -2.56, -2.54], ["Te", 4.63, -0.97, -0.93], ["Te", -1.82, -4.18, 2.2], ["Te", -1.81, 2.18, -4.22]], "0": [["Mg", 2.6, 0.54, 0.53], ["Te", 1.04, -1.05, 2.28], ["Mg", -0.55, -2.61, 0.52], ["Mg", -0.52, 0.51, -2.62], ["Te", 1.03, 2.29, -1.06], ["Te", -2.3, -1.04, -1.05], ["Te", -2.2, 2.2, 2.17], ["Mg", -0.6, 0.6, 3.79], ["Mg", -0.6, 3.82, 0.58], ["Mg", -3.83, 0.6, 0.59], ["Te", 4.31, -1.02, -1.02], ["Te", 1.02, -4.31, -1.03], ["Cd", 2.63, -2.63, -2.63], ["Te", 1.03, -1.03, -4.32], ["Te", 4.28, 2.12, 2.12], ["Te", -2.14, -4.28, 2.11]], "-1": [["Mg", -1.5, -1.49, 1.51], ["Mg", 0.89, -2.33, -0.86], ["Mg", -2.34, 0.9, -0.84], ["Cd", 0.88, 0.88, 2.41], ["Te", -0.66, -0.63, -2.63], ["Te", 2.72, -0.68, 0.61], ["Te", -0.71, 2.72, 0.64], ["Te", -0.68, -4.03, 0.67], ["Te", -4.04, -0.69, 0.66], ["Te", -0.73, -0.72, 4.11], ["Mg", 0.96, 4.2, -0.97], ["Mg", 4.24, 0.99, -0.98], ["Te", 2.59, 2.6, -2.56], ["Cd", 0.97, 0.98, -4.26], ["Te", 2.56, -3.86, -2.51], ["Mg", -2.3, -2.29, -4.16]], "-2": [["Mg", 0.0, -2.74, 0.02], ["Mg", 2.75, -0.05, 0.01], ["Mg", 0.05, -0.07, -2.77], ["Mg", -2.8, -0.09, 0.01], ["Mg", 0.06, -0.07, 2.83], ["Mg", 0.1, 2.84, 0.03], ["Te", -1.76, 1.77, 1.81], ["Te", 1.87, 1.83, -1.86], ["Te", -1.86, -1.89, -1.89], ["Te", 1.9, -1.92, 1.9], ["Cd", -2.96, 2.91, -2.99], ["Te", -1.47, 4.73, -1.43], ["Te", -4.78, 1.42, -1.46], ["Te", 4.75, 1.49, 1.5], ["Te", 1.53, -4.76, -1.44], ["Te", -1.43, 1.4, -4.81]]}}}, "notes": {"on all the methods": ["Charges from +4 to −2 were calculated, in a supercell of 48 atoms whose images lie 11.2 Å apart. There, at one mean-value k-point, away from Γ, VASP relaxed 179 defect structures with PBEsol, and then, with r²SCAN+rVV10, the best at each charge that the defect held. A relaxation stops, often at its first step in the second functional, once it is predicted to gain under 4 meV more in the first or 8 meV in the second (16 after its first step), and that gain is counted. One that runs out of steps may have up to 50 meV left. The size correction (after Kumagai and Oba) uses a static permittivity of 7.9. Of the structures in PBEsol, 120 began from random places, at charges of +2, +1, 0, −1 and −2. An earlier best structure at each such charge was also relaxed further in PBEsol, towards a tolerance of 0.2 meV. Where PBEsol left other forms near the best there, the lowest few were relaxed in r²SCAN+rVV10 too. Last, 13 in PBEsol began from the best structure of a nearby charge. That stage, with its finds carried to nearby charges, lowered the first supercell's own state by 0.21 eV at −1. Since the first supercell's size can decide between close structures, four more of them, at charges of −1 and −2, were relaxed in r²SCAN+rVV10 in a larger one too. No clearly lower state came of that.", "Only its likeliest places and some random ones were calculated, so a lower one may have been missed.", "A guest that takes a host atom's site, and leaves that atom between the others, can count as this defect too, but the search often misses such forms. The values aren't compared with those of the two as separate defects, which may cost less.", "Only the nearest neighbours are listed, so longer bonds may be left out.", "Every value leaves out spin–orbit coupling, which in r²SCAN+rVV10 narrows the host's gap by 0.26 eV (11%). It is strong in the 5d shell of Pt, so any level or spin that involves that shell is less sure.", "The host was relaxed with its symmetry kept. On a coarser k-mesh that both codes took, VASP's gap with the supercell's PAW files differs from our DFT code's in HSE06 by −0.081 eV (−3.0%), and in DD-RSH-CAM by −0.085 eV (−2.5%). The conduction-band bottom is set by our DFT code's gap, so depths below it from VASP's cells would change by as much against VASP's own.", "DD-RSH-CAM's share of exact exchange comes from the electronic permittivity in r²SCAN, and wasn't made self-consistent. Fitted to the screening in the random-phase approximation on r²SCAN's bands, its inverse range is 1.11 Å⁻¹.", "The search can still miss a lower structure. In 91 settled defects of a random sample, twelve further random starting structures at each charge that they held lowered the least energy at some Fermi level by over 0.1 eV in 11, in r²SCAN's first supercell. The median of those falls was 0.4 eV (17% of the gap), and the largest 1.9 eV. Counting unstable charges too, 27 of 424 states fell by over 0.1 eV. This record's search had one more round than was tested there, and how often that still misses a structure wasn't measured.", "At a charge of −1, the search's last stage replaced its earlier state, for a gain of under 0.5 eV. That earlier state could still be the lower in a larger supercell or a hybrid.", "To scale any error here, 0.1 eV is 3.6% of this crystal's gap in HSE06. The tests and other runs of ours that the methods' notes cite mostly used earlier builds of the programs."], "on r²SCAN+rVV10": ["Aligned by the mean electrostatic potential, HSE06's valence-band top lies 0.29 eV below r²SCAN+rVV10's, and its conduction-band bottom 0.06 eV above r²SCAN+rVV10's, whose gap is 2.40 eV with the supercell's settings. Unless it is said below, a deep level stays put while those edges move, so its depth changes by that edge's shift.", "With r²SCAN+rVV10, VASP also relaxed the states that are stable or nearly so in a larger supercell, of 96 atoms whose images lie 15.8 Å apart, and corrected them likewise. That changed their energies by +0.04 eV at +2, +0.01 eV at +1, 0.00 eV at 0, 0.00 eV at −1 and −0.07 eV at −2. The results include those changes, while the structures and the relaxation that follows a capture are the first cell's. Any other charge takes the change of the nearest one that was repeated. Counting from the valence-band top, the first cell alone gave (+2/+1) at 0.09 eV; (+1/0) at 0.73 eV; (0/−1) at 2.65 eV; (−1/−2) at 2.73 eV.", "At a charge of +2, it has 3 Te at 2.51 to 2.66 Å and 2 Mg at 2.69 Å. At a charge of +1, with one unpaired electron and 73% of the atoms' spin on one Pt and one Te, it has 3 Te at 2.55 to 2.76 Å and 2 Mg at 2.68 Å. At a charge of 0, it has 3 Mg at 2.72 Å and 3 Te at 2.73 Å. At a charge of −1, with one unpaired electron and 35% of the atoms' spin on one Pt, it has 3 Mg at 2.59 to 2.64 Å, 1 Cd at 2.71 Å and 3 Te at 2.79 to 2.88 Å, and one Mg atom has moved 1.4 Å towards it. At a charge of −2, it has 6 Mg at 2.74 to 2.84 Å and 4 Te at 3.08 to 3.30 Å.", "At a charge of +1 the defect can capture an electron from the conduction-band bottom, which frees 2.03 eV. The atoms then move, by 6.5 amu^½ Å in mass-weighted distance, and give 0.36 eV to phonons, so the emission peaks at 1.67 eV. Of that relaxation, 0.09 eV is the correction for the cell's size, mostly for the ions' polarisation beyond it. The motion and its forces are only those within the cell. By the forces that set off that motion, the phonons' mean energy is 21 meV, and so the Huang–Rhys factor is 17. That makes the band 0.20 eV wide at half its height in the cold, and 0.33 eV at 300 K. The two states' parabolas cross 1.9 eV up, which is the classical barrier to capture without light. Any error in HSE06's gap passes into these energies. Stiff modes rule the phonons' mean energy, so the Huang–Rhys factor is a lower bound. This isn't the light of a transition within Pt's own d or f shells, which wasn't calculated. In our tests of an earlier version of this method in GaN, emission peaks were 0.15 to 0.9 eV too low, or 4 to 26% of its gap.", "Where Pt has a partly filled d or f shell, its levels are less sure, since r²SCAN misplaces such a shell. The spin isn't settled, since in the first supercell, with two unpaired electrons the charge of +2 lies only about 0.09 eV higher than with none. That near the valence-band top, and at so high a charge, (+2/+1) may not lie in the gap at all, given the error of the correction for the cell's size. That near the conduction-band bottom, and at so high a charge, (−1/−2) may not lie in the gap at all, given the error of the correction for the cell's size.", "With the Fermi level at the valence-band top, the formation energy is 1.81 eV at a charge of +4. By these runs that charge is never stable, and in a larger cell the defect may not keep it.", "At a charge of +3, where it isn't stable, the last carriers may be the band's own, which only so small a cell holds near the defect. The size correction reaches 1.9 eV in the first supercell, so the energy at a charge of +3 is less sure. The level (+2/+1) lies inside r²SCAN's own valence band, and would leave the gap if it moved with that edge to HSE06's. The charge −1 is stable by only 0.01 eV, which is within this method's error, so it may not be stable at all. HSE06 often makes so wide a gap too narrow, by a few tenths of an eV or, in the widest, by over 2 eV, so levels may lie further from one edge or both than is given, and one just inside the true gap may be missed. The edges' error also passes into the formation energies of charged states, and of those with a shallow or localised carrier.", "The formation energies count from the elements at 0 K, and not from a real growth, since a compound that limits that is held out so that predictions can be checked on it. So they don't tell how readily the defect forms, and may be below zero."], "on HSE06": ["Our DFT code then relaxed the perfect cell and eight of the defect's structures in HSE06, on the same lattice but without dispersion forces. The perfect cell's atoms hardly moved. The valence-band top and the gap of 2.75 eV are HSE06's by our DFT code for the crystal's own cell, whose atoms were relaxed likewise, but on a k-mesh and with its symmetry kept. That hardly changed the gap.", "At each structure's end our DFT code searched for a lower electronic state, with the net spin free. The atoms were held in that search, so it can miss a state that is lower only once they have moved. For the states that count it found none more than 0.03 eV lower.", "With r²SCAN+rVV10, VASP also relaxed the states that are stable or nearly so in a larger supercell, of 96 atoms whose images lie 15.8 Å apart, and corrected them likewise. That changed their energies by +0.04 eV at +2, +0.01 eV at +1, 0.00 eV at 0, 0.00 eV at −1 and −0.07 eV at −2. HSE06 wasn't run in that cell, and its energies at those charges are given the same changes. Any other charge takes the change of the nearest one that was repeated.", "As the Fermi level rises through the gap, the defect's charge goes from +2 to +1, then 0. (+2/+1) lies 0.05 eV above the valence-band top and 2.70 eV below the conduction-band bottom. (+1/0) lies 0.64 eV above the valence-band top and 2.11 eV below the conduction-band bottom. No negative state was found to be stable in the gap (though the crossing (0/−1) lies only 0.04 eV inside the conduction band).", "Counting from the valence-band top, the study from r²SCAN+rVV10's energies, in the same gap, has (+2/+1) at 0.07 eV; (+1/0) at 0.72 eV; (0/−1) at 2.65 eV; (−1/−2) at 2.67 eV.", "At a charge of +2, it has 3 Te at 2.47 to 2.61 Å and 2 Mg at 2.71 Å. At a charge of 0, it has 3 Mg at 2.72 Å and 3 Te at 2.73 Å.", "At a charge of −2 it can rearrange, but the best such structure that was found misses being stable by 0.09 eV where it comes nearest: it has 6 Mg at 2.74 to 2.84 Å and 4 Te at 3.08 to 3.30 Å.", "The defect's own relaxation in HSE06 gained 0.06 eV at +4, 0.04 eV at +3, 0.02 eV at +2, 0.01 eV at +1, 0.00 eV at 0, 0.00 eV at −1 and 0.00 eV at −2.", "At a charge of +1 the defect can capture an electron from the conduction-band bottom, which frees 2.11 eV. The atoms then move, by 6.4 amu^½ Å in mass-weighted distance, and give 0.40 eV to phonons, so the emission peaks at 1.71 eV. Of that relaxation, 0.09 eV is the correction for the cell's size, mostly for the ions' polarisation beyond it. The motion and its forces are only those within the cell. By the forces that set off that motion, the phonons' mean energy is 21 meV, and so the Huang–Rhys factor is 19. That makes the band 0.22 eV wide at half its height in the cold, and 0.35 eV at 300 K. The two states' parabolas cross 1.8 eV up, which is the classical barrier to capture without light. Any error in HSE06's gap passes into these energies. Stiff modes rule the phonons' mean energy, so the Huang–Rhys factor is a lower bound. This isn't the light of a transition within Pt's own d or f shells, which wasn't calculated. This hybrid's light, as it's calculated here, wasn't checked against measurement.", "Where Pt has a partly filled d or f shell, its levels are less sure, since its starting structures and spins come from semilocal functionals, and a hybrid too can misplace such a shell. That near the valence-band top, and at so high a charge, (+2/+1) may not lie in the gap at all, given the error of the correction for the cell's size.", "HSE06 often makes so wide a gap too narrow, by a few tenths of an eV or, in the widest, by over 2 eV, so levels may lie further from one edge or both than is given, and one just inside the true gap may be missed."], "on DD-RSH-CAM": ["Our DFT code then relaxed the perfect cell and ten of the defect's structures in DD-RSH-CAM, on the same lattice but without dispersion forces. The perfect cell's atoms moved by up to 0.01 Å, which gained 0.00 eV, and the defect's structures were given the same moves beforehand. The valence-band top and the gap of 3.36 eV are DD-RSH-CAM's by our DFT code for the crystal's own cell, whose atoms were relaxed likewise, but on a k-mesh and with its symmetry kept. That narrowed the gap by 0.01 eV. DD-RSH-CAM's share of exact exchange falls from 100% at short range to 18% at long range, which is the inverse of the crystal's electronic permittivity, and is half way between at 0.4 Å.", "At each structure's end our DFT code searched for a lower electronic state, with the net spin free. The atoms were held in that search, so it can miss a state that is lower only once they have moved. For the states that count it found none more than 0.03 eV lower.", "With r²SCAN+rVV10, VASP also relaxed the states that are stable or nearly so in a larger supercell, of 96 atoms whose images lie 15.8 Å apart, and corrected them likewise. That changed their energies by +0.04 eV at +2, +0.01 eV at +1, 0.00 eV at 0, 0.00 eV at −1 and −0.07 eV at −2. DD-RSH-CAM wasn't run in that cell, and its energies at those charges are given the same changes. Any other charge takes the change of the nearest one that was repeated.", "Counting from the valence-band top, the study from r²SCAN+rVV10's energies, in HSE06's gap of 2.8 eV, has (+2/+1) at 0.07 eV; (+1/0) at 0.72 eV; (0/−1) at 2.65 eV; (−1/−2) at 2.67 eV. That puts (+2/+1) 2.69 eV, (+1/0) 2.03 eV, (0/−1) 0.10 eV and (−1/−2) 0.09 eV below HSE06's conduction-band bottom.", "At a charge of +2, it has 3 Te at 2.47 to 2.59 Å and 2 Mg at 2.71 Å. At a charge of 0, it has 3 Te at 2.71 Å and 3 Mg at 2.71 Å. At a charge of −1, with one unpaired electron and 34% of the atoms' spin on one Pt and one Mg, it has 3 Mg at 2.60 to 2.64 Å, 1 Cd at 2.72 Å and 3 Te at 2.77 to 2.87 Å, and one Mg atom has moved 1.4 Å towards it. At a charge of −2, it has 6 Mg at 2.74 to 2.84 Å and 4 Te at 3.08 to 3.29 Å.", "The defect's own relaxation in DD-RSH-CAM gained 0.08 eV at +4, 0.06 eV at +3, 0.03 eV at +2, 0.01 eV at +1, 0.01 eV at 0, 0.01 eV at −1 and 0.00 eV at −2.", "Of that relaxation, 0.09 eV is the correction for the cell's size, mostly for the ions' polarisation beyond it. The motion and its forces are only those within the cell. By the forces that set off that motion, the phonons' mean energy is 22 meV, and so the Huang–Rhys factor is 19. That makes the band 0.22 eV wide at half its height in the cold, and 0.35 eV at 300 K. The two states' parabolas cross 2.5 eV up, which is the classical barrier to capture without light. Any error in DD-RSH-CAM's gap passes into these energies. Stiff modes rule the phonons' mean energy, so the Huang–Rhys factor is a lower bound. This isn't the light of a transition within Pt's own d or f shells, which wasn't calculated. This hybrid's light, as it's calculated here, wasn't checked against measurement.", "Where Pt has a partly filled d or f shell, its levels are less sure, since its starting structures and spins come from semilocal functionals, and a hybrid too can misplace such a shell. That near the valence-band top, and at so high a charge, (+2/+1) may not lie in the gap at all, given the error of the correction for the cell's size. That near the conduction-band bottom, and at so high a charge, (−1/−2) may not lie in the gap at all, given the error of the correction for the cell's size.", "The charge −1 is stable by only 0.05 eV, which is within this method's error, so it may not be stable at all."]}, "run_times": ["HSE06 single point, with a search for lower states, in our DFT code, 2 runs (48 to 49 atoms): 152 to 219 s each on 8 vCPUs (AMD EPYC, Intel Xeon).", "HSE06 relaxation, with a search for lower states, in our DFT code, 9 runs (48 to 49 atoms): 130 to 2,266 s each on 8 vCPUs (AMD EPYC, Intel Xeon).", "HSE06 band edges of the host in our DFT code, 2 runs (8 atoms): 9 to 11 s each on 16 vCPUs (AMD EPYC).", "HSE06 relaxation of the host's own cell in our DFT code (8 atoms): 12 s on 8 vCPUs (Intel Xeon).", "DD-RSH-CAM single point, with a search for lower states, in our DFT code, 2 runs (48 to 49 atoms): 191 to 329 s each on 8 vCPUs (AMD EPYC, Intel Xeon).", "DD-RSH-CAM relaxation, with a search for lower states, in our DFT code, 11 runs (48 to 49 atoms): 253 to 4,131 s each on 8 vCPUs (AMD EPYC, Intel Xeon).", "DD-RSH-CAM band edges of the host in our DFT code, 2 runs (8 atoms): 10 to 13 s each on 16 vCPUs (AMD EPYC).", "DD-RSH-CAM relaxation of the host's own cell in our DFT code (8 atoms): 51 s on 8 vCPUs (Intel Xeon).", "HSE06 single point of a reference in our DFT code (1 atoms): 9 s on 8 vCPUs (AMD EPYC).", "r²SCAN+rVV10 single point, with a search for lower states, in our DFT code, 6 runs (48 to 49 atoms): 95 to 244 s each on 8 vCPUs (Intel Xeon).", "r²SCAN+rVV10 single point of a reference in our DFT code (1 atoms): 4 s on 8 vCPUs (AMD EPYC).", "G₀W₀ of the host in our DFT code (8 atoms): 13 s on 16 vCPUs (Intel Xeon).", "G₀W₀ of a doped supercell in our DFT code, 3 runs (49 atoms): 362 to 1,195 s each on 16 vCPUs (Intel Xeon)."]}